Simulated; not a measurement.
{"formula": "Rb2TeBr6", "space_group": "Fm-3m", "property": "relaxed structure and ground state", "method": {"name": "PBEsol", "program": "dft", "in_general": "The crystal is relaxed with density functional theory in a plane-wave PAW code, using PBEsol, a GGA functional, with spin. DFT starts from a learned potential's guess (PET-MAD or PET-OMat) where that lies near the starting structure, and from the starting structure too where the guess goes far. A few collinear magnetic orders are tried wherever a moment survives, and the relaxation keeps the starting symmetry unless such an order lowers it. All this is at 0 K, for perfectly ordered crystals, without zero-point energy, spin–orbit coupling, a Hubbard U or long-range dispersion forces."}, "structure": {"cell": {"a": 10.722}, "sites": [["Rb", "8c", 0.25, 0.25, 0.25], ["Te", "4a", 0, 0, 0], ["Br", "24e", 0.2519, 0, 0]], "relaxed_in": "PBEsol", "starting_structure": "a calculated one from the Materials Project", "before_relaxation": {"space_group": "Fm-3m", "cell": {"a": 11.128}, "sites": [["Rb", "8c", 0.25, 0.25, 0.25], ["Te", "4a", 0, 0, 0], ["Br", "24e", 0.2457, 0, 0]]}}, "values": {"volume_Å3_per_atom": 34.24, "density_g_per_cm3": 4.19, "formation_energy_eV_per_atom": -1.049, "band_gap_eV": 1.82, "least_direct_gap_eV": 2.13, "magnetic_order": "none"}, "notes_on_the_results": {"notes": ["Relaxed Rb₂TeBr₆: space group Fm-3m, 9 atoms in the primitive cell, 34.24 Å³ per atom, 4.19 g/cm³", "Neighbours: Rb has 12 Br at 3.79 Å [RbBr₁₂ cuboctahedron]. Te has 6 Br at 2.70 Å [TeBr₆ octahedron]. Br has 1 Te at 2.70 Å and 4 Rb at 3.79 Å.", "Formation energy: −1.049 eV per atom, from bcc Rb (space group Im-3m), trigonal Te (space group P3_121) and solid Br₂ (space group Cmce).", "Magnetism: no moments survive from a start with parallel spins.", "Band gap (PBEsol): 1.82 eV, indirect, from W to L. The least direct gap is 2.13 eV, at L."]}, "run_times": {"this_calculation": ["The learned potential PET-MAD, first guess at the structure, which DFT may not use (9 atoms): 13 s on 4 vCPUs (AMD EPYC).", "PBEsol single point, 2 runs (9 atoms): 5 s (5×5×5 k-mesh) and 8 s (3×3×3 k-mesh, spin-polarised) on 4 vCPUs (Intel Xeon).", "PBEsol relaxation (9 atoms, 3×3×3 k-mesh, 6 steps): 6 s on 4 vCPUs (Intel Xeon).", "PBEsol single point with band energies, 2 runs (9 atoms, 3×3×3 k-mesh): 6 s (bands at 13 k-points) and 9 s (bands at 22 k-points) on 4 vCPUs (Intel Xeon).", "Together these used 3.1 vCPU-minutes."]}}